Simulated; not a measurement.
{"material": "Bi on AlP(110)", "family": "semiconductors under one contact", "design": {"semiconductor": "AlP", "face": "(110)", "contact": "Bi"}, "name": "Bi on AlP(110)", "semiconductor": "AlP", "semiconductor_face": "(110)", "contact": "Bi", "contact_structure": "arsenic type", "contact_space_group": "R-3m", "spin": "none, so any magnetic order is left out", "terminating_element": null, "segregated_element": null, "method": "Periodic cells of alternating semiconductor and contact, each with two interfaces and its own orientation of the contact, which takes the strain. The learned potential PET-MAD chose each cell's endings and arrangement. Our DFT code then relaxed all but the semiconductor's middle in r²SCAN (PAW, 480 eV). A barrier joins r²SCAN's Fermi level to the bulk's HSE06 band edges through the electrostatic potential in that middle, with spin–orbit coupling in the valence edge. It and the interface energy are means of the cell's two interfaces. The interface energy is against the bulk semiconductor and the strained contact, whose strain energy is the learned potential's, at the chemical potentials given, which are in the middle of any range that is left free, and against the pure element for any added atoms. That with no reservoir has each cell at the potentials that favour it least, of those that the two crystals allow. A relaxation has settled once its forces are under 0.12 eV/Å and the next step promises under 0.03 eV, or once they are under 0.35 eV/Å and two steps have gained under 0.03 eV.", "check_against_measurements": {"summary": "The calculated electron barriers were compared with 84 published values, for cleanly laid metals and a few silicides on 16 semiconductors, and their difference between two semiconductors under one contact was 0.42 eV off (root mean square), or 0.38 eV without two partly finished cases. Diamond, SiC, GaN and ZnO were then set aside, as their barriers had been 0.6 to 1.2 eV off in separate checks of changing the contact, and on the other eleven it was 0.30 eV off, against 0.58 eV for predicting none, with barriers that were 0.16 eV too low on average, and nearly 0.4 eV on ZnS, ZnTe and CdTe. The difference between two contacts on one III–V crystal was worse than predicting none, and so was that between two nitrides or other such compounds on Si or Ge. On Ge, counting a later comparison, six of the seven contacts that were calculated under 0.35 eV measure 0.49 to 0.60. The ordered alloys, InAs, GaSb, AlSb, AlP, BP, BAs, BeTe, CdSe, the polar faces of CdS, compound contacts on any of these but Si and Ge, hole barriers, interface energies and the effect of changing the face are unchecked.", "properties": {"electron barrier": {"bar": "missed, with an error in a change of 0.42 eV, against a bar of 0.40 and 1.50 for predicting no change, once two partly finished cases are counted", "least_change_taken_as_resolved": "0.45 eV"}}, "failed": {"a barrier's change between two contacts on one III–V crystal": "an error in a change of 0.22 eV, against a bar of 0.40 and 0.17 for predicting no change", "a barrier's change between two nitrides or other such compounds on Si or Ge": "an error in a change of 0.36 eV, against a bar of 0.40 and 0.26 for predicting no change"}}, "notes": ["every interface is clean and at 0 K; the search lets the outer 3 to 4 Å of each crystal mix, which for a reactive metal can take up most or all of the contact, as that may be only 11 Å thick", "the search is short and can miss the lowest arrangement, and the barriers have no image lowering or band bending", "the k-mesh is shifted to leave out the zone's centre, so states at a band's very edge aren't sampled; a negative barrier means that the Fermi level lies in the band, and its size is rough", "VASP supplied the band edges' small steps from the k-mesh to the true extrema, and the spin–orbit shift"], "electron_barrier_eV": 0.79, "hole_barrier_eV": 1.47, "hse06_band_gap_eV": 2.26, "interface_energy_J_per_m2": 0.93, "interface_energy_with_no_reservoir_J_per_m2": 0.93, "values_are": "means over the cells", "cells_without_a_result": 0, "barrier_standard_error_eV": 0.07, "barrier_standard_error_is": "from the 0.14 eV by which such a contact's cells usually scatter", "chemical_potentials_against_the_elements_eV": {"Al": -0.75, "P": -0.75, "Bi": 0.0}, "cells": [{"contact_face": "(0001)", "contact_strains_percent": [-1.4, -3.4], "area_angstrom2": 84.7, "formula": "Al52Bi34P52", "electron_barrier_eV": 0.7, "hole_barrier_eV": 1.56, "interface_energy_J_per_m2": 0.8, "k_mesh": [4, 2, 1], "largest_force_eV_per_angstrom": 0.081, "relaxation_settled": true, "thickest_mixed_layer_angstrom": 0.0, "contact_atoms": 34, "contact_atoms_over_3.6_angstrom_from_the_semiconductors": 20, "structure_from_the_learned_potential": {"lattice_angstrom": [[-7.738, 0.0, 0.0], [-3.869, -10.944, 0.0], [4.736, 4.704, 40.917]], "species": ["Bi", "Bi", "Bi", "Bi", "Bi", "Bi", "Bi", "Bi", "Al", "Al", "Al", "Al", "P", "P", "P", "P", "P", "P", "P", "P", "Al", "Al", "Al", "Al", "Al", "Al", "Al", "Al", "P", "P", "P", "P", "Al", "P", "Al", "P", "Al", "P", "Al", "P", "Al", "P", "Al", "P", "Al", "P", "Al", "P", "Al", "P", "Al", "P", "Al", "P", "Al", "P", "Al", "P", "Al", "P", "Al", "P", "Al", "P", "Al", "P", "Al", "P", "Al", "P", "Al", "P", "Al", "P", "Al", "P", "Al", "P", "Al", "P", "Al", "P", "Al", "P", "Al", "P", "Al", "P", "P", "P", "P", "P", "Al", "Al", "Al", "Al", "Al", "Al", "Al", "P", "Al", "P", "P", "P", "P", "P", "P", "Al", "Al", "P", "Al", "Al", "Bi", "Bi", "Bi", "Bi", "Bi", "Bi", "Bi", "Bi", "Bi", "Bi", "Bi", "Bi", "Bi", "Bi", "Bi", "Bi", "Bi", "Bi", "Bi", "Bi", "Bi", "Bi", "Bi", "Bi", "Bi", "Bi"], "cartesian_positions_angstrom": [[-5.796, -3.727, -14.225], [-1.916, -3.726, -14.225], [-5.766, -9.193, -14.225], [-9.689, -9.198, -14.222], [-7.73, -0.585, -14.096], [-3.855, -6.04, -14.099], [-7.725, -6.045, -14.099], [-3.856, -0.545, -14.095], [-5.793, -2.759, -11.602], [-1.922, -2.76, -11.601], [-5.785, -8.229, -11.6], [-9.67, -8.232, -11.6], [-7.728, -6.865, -11.557], [-3.857, -1.38, -11.563], [-3.857, -6.846, -11.55], [-7.727, -1.392, -11.543], [-1.927, -4.108, -9.671], [-5.796, -4.107, -9.672], [-5.794, -9.579, -9.671], [-9.668, -9.58, -9.67], [-7.731, -5.453, -9.662], [-3.862, 0.024, -9.661], [-7.731, 0.015, -9.652], [-3.862, -5.45, -9.651], [-5.799, -2.731, -7.734], [-5.799, -8.203, -7.734], [-1.929, -2.731, -7.734], [-9.667, -8.203, -7.733], [-7.733, -6.839, -7.742], [-3.863, -1.368, -7.745], [-3.863, -6.841, -7.737], [-7.733, -1.369, -7.734], [-7.736, -5.471, -5.799], [-9.669, -9.576, -5.808], [-3.867, -5.471, -5.797], [-5.802, -9.576, -5.808], [-3.867, -0.0, -5.8], [-5.8, -4.104, -5.808], [0.003, 0.002, -5.796], [-1.932, -4.104, -5.808], [-5.804, -2.736, -3.869], [-7.738, -6.84, -3.869], [-1.935, -2.736, -3.869], [-3.869, -6.84, -3.869], [-5.804, -8.208, -3.869], [-3.869, -1.368, -3.869], [-9.673, -8.208, -3.869], [-7.738, -1.368, -3.869], [-3.869, 0.0, -1.935], [-5.804, -4.104, -1.935], [0.0, 0.0, -1.935], [-1.935, -4.104, -1.935], [-3.869, -5.472, -1.935], [-5.804, -9.576, -1.935], [-7.738, -5.472, -1.935], [-9.673, -9.576, -1.935], [-5.804, -8.208, 0.0], [-3.869, -1.368, 0.0], [-9.673, -8.208, 0.0], [-7.738, -1.368, 0.0], [-1.935, -2.736, 0.0], [-3.869, -6.84, 0.0], [-5.804, -2.736, 0.0], [-7.738, -6.84, 0.0], [-3.869, -5.472, 1.935], [-5.804, -9.576, 1.935], [-7.738, -5.472, 1.935], [-9.673, -9.576, 1.935], [0.0, 0.0, 1.935], [-1.935, -4.104, 1.935], [-3.869, 0.0, 1.935], [-5.804, -4.104, 1.935], [-1.935, -2.736, 3.869], [-3.869, -6.84, 3.869], [-5.804, -2.736, 3.869], [-7.738, -6.84, 3.869], [-9.673, -8.208, 3.869], [-7.738, -1.368, 3.869], [-5.804, -8.208, 3.869], [-3.869, -1.368, 3.869], [-0.004, -0.008, 5.809], [-1.937, -4.117, 5.796], [-3.871, 0.003, 5.798], [-5.807, -4.103, 5.815], [-7.737, -5.472, 5.794], [-9.678, -9.585, 5.787], [-3.877, -5.48, 5.81], [-5.804, -9.575, 5.822], [-3.871, -1.385, 7.72], [-7.748, -6.833, 7.732], [-3.873, -6.855, 7.755], [-7.747, -1.37, 7.76], [-1.943, -2.732, 7.709], [-9.671, -8.215, 7.707], [-5.805, -2.746, 7.761], [-5.822, -8.211, 7.766], [-7.774, -5.439, 9.64], [-7.774, 0.044, 9.67], [-3.862, -0.073, 9.678], [-9.65, -9.637, 9.595], [-3.836, -5.485, 9.689], [-1.963, -4.053, 9.668], [-5.791, -4.137, 9.706], [-5.865, -9.558, 9.74], [-3.754, -7.005, 11.537], [-7.737, -1.377, 11.568], [-7.794, -6.744, 11.598], [-9.513, -8.391, 11.572], [-5.788, -2.756, 11.63], [-3.872, -1.359, 11.697], [-5.823, -8.132, 11.663], [-1.848, -2.83, 11.702], [-8.606, -4.98, 13.512], [-8.615, -10.35, 13.507], [-7.606, -0.422, 14.054], [-3.974, -6.315, 14.095], [-5.848, -3.904, 14.173], [-5.653, -8.962, 14.328], [-6.893, -2.297, 17.29], [-6.902, -6.715, 17.217], [-3.015, -0.157, 17.279], [-10.733, -8.918, 17.272], [-3.018, -4.479, 17.272], [-4.337, -6.701, 18.876], [-8.189, -4.525, 18.907], [-4.335, -2.319, 18.956], [-0.475, -0.109, 18.969], [-8.165, -8.889, 18.919], [-5.638, -4.521, 21.549], [-1.772, -2.342, 21.532], [-5.652, -0.121, 21.56], [-5.621, -8.898, 21.587], [-9.528, -6.714, 21.545], [-10.809, -8.879, 23.258], [-6.965, -6.696, 23.192], [-3.085, -4.518, 23.21], [-6.952, -2.322, 23.194], [-3.081, -0.165, 23.192]]}, "structure_relaxed_in_r2scan": {"lattice_angstrom": [[-7.738, 0.0, 0.0], [-3.869, -10.944, 0.0], [4.664, 4.686, 40.848]], "species": ["Bi", "Bi", "Bi", "Bi", "Bi", "Bi", "Bi", "Bi", "Al", "Al", "Al", "Al", "P", "P", "P", "P", "P", "P", "P", "P", "Al", "Al", "Al", "Al", "Al", "Al", "Al", "Al", "P", "P", "P", "P", "Al", "P", "Al", "P", "Al", "P", "Al", "P", "Al", "P", "Al", "P", "Al", "P", "Al", "P", "Al", "P", "Al", "P", "Al", "P", "Al", "P", "Al", "P", "Al", "P", "Al", "P", "Al", "P", "Al", "P", "Al", "P", "Al", "P", "Al", "P", "Al", "P", "Al", "P", "Al", "P", "Al", "P", "Al", "P", "Al", "P", "Al", "P", "Al", "P", "P", "P", "P", "P", "Al", "Al", "Al", "Al", "Al", "Al", "Al", "P", "Al", "P", "P", "P", "P", "P", "P", "Al", "Al", "P", "Al", "Al", "Bi", "Bi", "Bi", "Bi", "Bi", "Bi", "Bi", "Bi", "Bi", "Bi", "Bi", "Bi", "Bi", "Bi", "Bi", "Bi", "Bi", "Bi", "Bi", "Bi", "Bi", "Bi", "Bi", "Bi", "Bi", "Bi"], "cartesian_positions_angstrom": [[-5.832, -3.734, -14.224], [-1.897, -3.738, -14.225], [-5.714, -9.204, -14.23], [-9.75, -9.206, -14.227], [-7.73, -0.572, -14.074], [-3.865, -5.932, -14.079], [-7.731, -6.005, -14.105], [-3.861, -0.419, -14.112], [-5.799, -2.761, -11.613], [-1.931, -2.761, -11.615], [-5.787, -8.234, -11.618], [-9.682, -8.235, -11.617], [-7.736, -6.882, -11.575], [-3.864, -1.379, -11.603], [-3.866, -6.85, -11.559], [-7.736, -1.406, -11.532], [-1.934, -4.112, -9.678], [-5.798, -4.112, -9.676], [-5.8, -9.583, -9.679], [-9.669, -9.584, -9.678], [-7.735, -5.464, -9.686], [-3.865, 0.008, -9.689], [-7.735, 0.011, -9.659], [-3.866, -5.463, -9.662], [-5.801, -2.735, -7.746], [-5.804, -8.208, -7.747], [-1.931, -2.735, -7.747], [-9.667, -8.207, -7.747], [-7.735, -6.838, -7.75], [-3.866, -1.37, -7.755], [-3.867, -6.847, -7.739], [-7.735, -1.369, -7.734], [-7.737, -5.473, -5.809], [-9.669, -9.575, -5.808], [-3.867, -5.474, -5.806], [-5.804, -9.575, -5.807], [-3.867, -0.004, -5.812], [-5.802, -4.104, -5.808], [0.002, 0.001, -5.803], [-1.934, -4.103, -5.808], [-5.804, -2.736, -3.869], [-7.738, -6.84, -3.869], [-1.935, -2.736, -3.869], [-3.869, -6.84, -3.869], [-5.804, -8.208, -3.869], [-3.869, -1.368, -3.869], [-9.673, -8.208, -3.869], [-7.738, -1.368, -3.869], [-3.869, 0.0, -1.935], [-5.804, -4.104, -1.935], [0.0, 0.0, -1.935], [-1.935, -4.104, -1.935], [-3.869, -5.472, -1.935], [-5.804, -9.576, -1.935], [-7.738, -5.472, -1.935], [-9.673, -9.576, -1.935], [-5.804, -8.208, 0.0], [-3.869, -1.368, 0.0], [-9.673, -8.208, 0.0], [-7.738, -1.368, 0.0], [-1.935, -2.736, 0.0], [-3.869, -6.84, 0.0], [-5.804, -2.736, 0.0], [-7.738, -6.84, 0.0], [-3.869, -5.472, 1.935], [-5.804, -9.576, 1.935], [-7.738, -5.472, 1.935], [-9.673, -9.576, 1.935], [0.0, 0.0, 1.935], [-1.935, -4.104, 1.935], [-3.869, 0.0, 1.935], [-5.804, -4.104, 1.935], [-1.935, -2.736, 3.869], [-3.869, -6.84, 3.869], [-5.804, -2.736, 3.869], [-7.738, -6.84, 3.869], [-9.673, -8.208, 3.869], [-7.738, -1.368, 3.869], [-5.804, -8.208, 3.869], [-3.869, -1.368, 3.869], [-0.004, -0.009, 5.817], [-1.937, -4.112, 5.801], [-3.87, 0.004, 5.805], [-5.805, -4.098, 5.82], [-7.736, -5.47, 5.798], [-9.678, -9.58, 5.794], [-3.875, -5.481, 5.821], [-5.803, -9.57, 5.825], [-3.87, -1.379, 7.73], [-7.746, -6.832, 7.733], [-3.871, -6.85, 7.774], [-7.744, -1.367, 7.771], [-1.941, -2.73, 7.724], [-9.67, -8.214, 7.723], [-5.802, -2.748, 7.777], [-5.818, -8.211, 7.778], [-7.774, -5.442, 9.648], [-7.768, 0.038, 9.696], [-3.857, -0.076, 9.699], [-9.649, -9.637, 9.609], [-3.836, -5.489, 9.724], [-1.962, -4.056, 9.678], [-5.793, -4.137, 9.717], [-5.859, -9.558, 9.747], [-3.762, -7.0, 11.585], [-7.718, -1.377, 11.591], [-7.797, -6.754, 11.591], [-9.528, -8.381, 11.581], [-5.785, -2.764, 11.652], [-3.862, -1.374, 11.704], [-5.828, -8.135, 11.673], [-1.825, -2.829, 11.71], [-8.605, -5.016, 13.506], [-8.605, -10.39, 13.489], [-7.623, -0.427, 14.085], [-3.986, -6.346, 14.166], [-5.861, -3.909, 14.2], [-5.691, -8.97, 14.335], [-6.911, -2.266, 17.306], [-6.946, -6.671, 17.082], [-3.034, -0.154, 17.231], [-10.717, -8.916, 17.145], [-3.008, -4.404, 17.21], [-4.345, -6.689, 18.712], [-8.187, -4.534, 18.88], [-4.329, -2.297, 18.959], [-0.482, -0.047, 18.922], [-8.162, -8.851, 18.833], [-5.619, -4.508, 21.548], [-1.752, -2.327, 21.547], [-5.647, -0.095, 21.596], [-5.614, -8.879, 21.628], [-9.53, -6.708, 21.57], [-10.791, -8.868, 23.319], [-6.954, -6.665, 23.215], [-3.062, -4.502, 23.233], [-6.919, -2.328, 23.216], [-3.061, -0.154, 23.23]]}}, {"contact_face": "(11-20)", "contact_strains_percent": [4.6, -6.5], "area_angstrom2": 63.5, "formula": "Al45Bi26P45", "electron_barrier_eV": 0.8, "hole_barrier_eV": 1.46, "interface_energy_J_per_m2": 0.98, "rough_electron_barriers_at_the_semiconductors_upper_and_lower_faces_from_the_field_in_its_middle_eV": [0.87, 0.73], "k_mesh": [4, 4, 1], "largest_force_eV_per_angstrom": 0.097, "relaxation_settled": true, "thickest_mixed_layer_angstrom": 0.0, "contact_atoms": 26, "contact_atoms_over_3.6_angstrom_from_the_semiconductors": 16, "structure_from_the_learned_potential": {"lattice_angstrom": [[3.869, 5.472, 0.0], [-7.738, 5.472, 0.0], [3.211, -2.466, 45.212]], "species": ["Bi", "Bi", "Bi", "Bi", "Bi", "Bi", "Bi", "Bi", "Bi", "Bi", "P", "Al", "Al", "P", "P", "Al", "Al", "Al", "Al", "P", "P", "P", "P", "P", "P", "Al", "Al", "Al", "Al", "Al", "Al", "P", "P", "P", "Al", "P", "Al", "P", "Al", "P", "Al", "P", "Al", "P", "Al", "P", "Al", "P", "Al", "P", "Al", "P", "Al", "P", "Al", "P", "Al", "P", "Al", "P", "Al", "P", "Al", "P", "Al", "P", "Al", "P", "Al", "P", "Al", "P", "Al", "P", "Al", "P", "P", "P", "P", "Al", "Al", "Al", "Al", "Al", "Al", "P", "P", "P", "P", "P", "Al", "Al", "Al", "P", "P", "Al", "Al", "P", "Al", "P", "Bi", "Bi", "Bi", "Bi", "Bi", "Bi", "Bi", "Bi", "Bi", "Bi", "Bi", "Bi", "Bi", "Bi", "Bi", "Bi"], "cartesian_positions_angstrom": [[-0.883, 2.366, -19.7], [-2.948, 7.526, -19.647], [0.908, 4.815, -19.638], [-4.756, 5.095, -19.674], [-3.878, 9.979, -16.192], [-3.803, 4.474, -16.152], [-1.933, 7.673, -16.08], [-0.015, 4.47, -16.087], [-5.79, 7.641, -16.038], [-1.915, 2.117, -16.04], [-1.921, 6.849, -13.513], [-3.859, 10.909, -13.555], [-3.843, 5.459, -13.534], [-5.79, 6.82, -13.503], [1.952, 6.819, -13.479], [0.007, 5.469, -13.492], [-1.924, 8.233, -11.6], [-5.79, 8.23, -11.601], [-1.926, 2.756, -11.586], [-3.857, 4.108, -11.605], [-3.857, 9.576, -11.61], [0.009, 4.098, -11.585], [-1.924, 6.845, -9.68], [-5.793, 6.84, -9.684], [1.942, 6.84, -9.671], [-3.858, 5.48, -9.665], [-3.862, 10.952, -9.671], [0.007, 5.479, -9.654], [-5.798, 8.209, -7.738], [-1.928, 8.21, -7.736], [-1.93, 2.738, -7.732], [-3.863, 4.106, -7.741], [-3.863, 9.577, -7.746], [0.006, 4.103, -7.735], [-3.866, 5.474, -5.8], [-1.931, 6.84, -5.809], [-7.736, 5.472, -5.802], [-5.801, 6.84, -5.81], [0.003, 5.474, -5.797], [-1.931, 1.367, -5.807], [-1.935, 8.208, -3.869], [-3.869, 4.104, -3.869], [1.935, 2.736, -3.869], [-3.869, 9.576, -3.869], [-1.935, 2.736, -3.869], [0.0, 4.104, -3.869], [-3.869, 5.472, -1.935], [-1.935, 6.84, -1.935], [-7.738, 5.472, -1.935], [-5.804, 6.84, -1.935], [0.0, 5.472, -1.935], [-1.935, 1.368, -1.935], [-1.935, 8.208, 0.0], [-3.869, 4.104, 0.0], [-5.804, 8.208, 0.0], [-3.869, 9.576, 0.0], [-1.935, 2.736, 0.0], [0.0, 4.104, 0.0], [-3.869, 5.472, 1.935], [-1.935, 6.84, 1.935], [-7.738, 5.472, 1.935], [-5.804, 6.84, 1.935], [0.0, 5.472, 1.935], [-1.935, 1.368, 1.935], [-1.935, 8.208, 3.869], [-3.869, 4.104, 3.869], [-5.804, 8.208, 3.869], [-3.869, 9.576, 3.869], [-1.935, 2.736, 3.869], [0.0, 4.104, 3.869], [-3.876, 5.474, 5.8], [-1.935, 6.832, 5.802], [-7.742, 5.471, 5.799], [-5.81, 6.84, 5.808], [-0.001, 5.466, 5.814], [-1.937, 1.367, 5.805], [-3.871, 9.558, 7.721], [-3.881, 4.103, 7.73], [-0.004, 4.102, 7.764], [-1.945, 2.74, 7.734], [-1.935, 8.193, 7.738], [-5.812, 8.201, 7.747], [-3.888, 10.942, 9.633], [-3.879, 5.468, 9.666], [-0.001, 5.457, 9.719], [1.93, 6.833, 9.656], [-1.94, 6.827, 9.681], [-5.823, 6.835, 9.69], [-3.923, 9.584, 11.559], [-3.852, 4.051, 11.564], [-1.981, 8.233, 11.584], [-1.905, 2.7, 11.603], [-5.82, 8.187, 11.648], [-0.016, 4.136, 11.719], [-5.723, 6.653, 13.484], [-3.703, 5.309, 13.553], [-3.808, 10.812, 13.573], [1.99, 6.85, 13.577], [-0.033, 5.625, 13.626], [-2.038, 7.008, 13.604], [-2.725, 3.196, 15.471], [-2.928, 8.861, 15.489], [-5.744, 7.687, 15.94], [-0.079, 4.506, 16.135], [-1.5, 6.673, 18.841], [-3.694, 3.738, 18.842], [0.204, 1.02, 18.872], [2.388, 3.988, 19.035], [-1.592, 2.645, 20.837], [-5.434, 5.369, 20.846], [-3.557, 7.788, 20.914], [0.192, 5.134, 20.905], [2.366, 3.941, 23.591], [-1.496, 6.7, 23.595], [-3.643, 3.754, 23.546], [0.217, 1.013, 23.543]]}, "structure_relaxed_in_r2scan": {"lattice_angstrom": [[3.869, 5.472, 0.0], [-7.738, 5.472, 0.0], [2.984, -2.309, 45.289]], "species": ["Bi", "Bi", "Bi", "Bi", "Bi", "Bi", "Bi", "Bi", "Bi", "Bi", "P", "Al", "Al", "P", "P", "Al", "Al", "Al", "Al", "P", "P", "P", "P", "P", "P", "Al", "Al", "Al", "Al", "Al", "Al", "P", "P", "P", "Al", "P", "Al", "P", "Al", "P", "Al", "P", "Al", "P", "Al", "P", "Al", "P", "Al", "P", "Al", "P", "Al", "P", "Al", "P", "Al", "P", "Al", "P", "Al", "P", "Al", "P", "Al", "P", "Al", "P", "Al", "P", "Al", "P", "Al", "P", "Al", "P", "P", "P", "P", "Al", "Al", "Al", "Al", "Al", "Al", "P", "P", "P", "P", "P", "Al", "Al", "Al", "P", "P", "Al", "Al", "P", "Al", "P", "Bi", "Bi", "Bi", "Bi", "Bi", "Bi", "Bi", "Bi", "Bi", "Bi", "Bi", "Bi", "Bi", "Bi", "Bi", "Bi"], "cartesian_positions_angstrom": [[-0.941, 2.336, -19.618], [-2.873, 7.652, -19.573], [0.998, 4.923, -19.608], [-4.835, 5.073, -19.642], [-3.868, 10.122, -16.294], [-3.644, 4.743, -16.254], [-1.808, 7.676, -16.046], [-0.239, 4.41, -16.169], [-5.762, 7.506, -16.072], [-2.133, 1.785, -16.082], [-1.902, 6.869, -13.47], [-3.864, 10.907, -13.601], [-3.832, 5.509, -13.556], [-5.799, 6.814, -13.498], [1.9, 6.733, -13.468], [-0.047, 5.395, -13.53], [-1.916, 8.256, -11.588], [-5.797, 8.229, -11.614], [-1.958, 2.726, -11.615], [-3.853, 4.129, -11.631], [-3.864, 9.58, -11.634], [-0.023, 4.062, -11.593], [-1.927, 6.851, -9.68], [-5.798, 6.837, -9.694], [1.923, 6.825, -9.685], [-3.858, 5.483, -9.686], [-3.871, 10.948, -9.697], [-0.011, 5.46, -9.679], [-5.803, 8.204, -7.751], [-1.932, 8.211, -7.741], [-1.94, 2.728, -7.748], [-3.866, 4.109, -7.752], [-3.869, 9.578, -7.759], [-0.003, 4.097, -7.744], [-3.868, 5.468, -5.808], [-1.934, 6.84, -5.806], [-7.739, 5.466, -5.811], [-5.803, 6.838, -5.811], [-0.001, 5.466, -5.807], [-1.936, 1.366, -5.808], [-1.935, 8.208, -3.869], [-3.869, 4.104, -3.869], [1.935, 2.736, -3.869], [-3.869, 9.576, -3.869], [-1.935, 2.736, -3.869], [0.0, 4.104, -3.869], [-3.869, 5.472, -1.935], [-1.935, 6.84, -1.935], [-7.738, 5.472, -1.935], [-5.804, 6.84, -1.935], [0.0, 5.472, -1.935], [-1.935, 1.368, -1.935], [-1.935, 8.208, 0.0], [-3.869, 4.104, 0.0], [-5.804, 8.208, 0.0], [-3.869, 9.576, 0.0], [-1.935, 2.736, 0.0], [0.0, 4.104, 0.0], [-3.869, 5.472, 1.935], [-1.935, 6.84, 1.935], [-7.738, 5.472, 1.935], [-5.804, 6.84, 1.935], [0.0, 5.472, 1.935], [-1.935, 1.368, 1.935], [-1.935, 8.208, 3.869], [-3.869, 4.104, 3.869], [-5.804, 8.208, 3.869], [-3.869, 9.576, 3.869], [-1.935, 2.736, 3.869], [0.0, 4.104, 3.869], [-3.873, 5.472, 5.804], [-1.933, 6.836, 5.8], [-7.74, 5.468, 5.808], [-5.807, 6.842, 5.807], [0.001, 5.466, 5.817], [-1.936, 1.37, 5.804], [-3.866, 9.563, 7.736], [-3.877, 4.106, 7.735], [0.001, 4.106, 7.764], [-1.939, 2.741, 7.74], [-1.931, 8.194, 7.743], [-5.808, 8.201, 7.755], [-3.88, 10.948, 9.656], [-3.874, 5.469, 9.676], [0.01, 5.459, 9.721], [1.938, 6.84, 9.666], [-1.932, 6.826, 9.682], [-5.814, 6.844, 9.703], [-3.908, 9.584, 11.583], [-3.844, 4.049, 11.565], [-1.97, 8.227, 11.589], [-1.891, 2.709, 11.616], [-5.814, 8.196, 11.666], [-0.008, 4.147, 11.716], [-5.709, 6.66, 13.504], [-3.706, 5.302, 13.562], [-3.802, 10.832, 13.587], [1.997, 6.864, 13.585], [-0.009, 5.624, 13.626], [-2.026, 6.986, 13.59], [-2.762, 3.194, 15.47], [-2.888, 8.807, 15.461], [-5.739, 7.677, 15.962], [-0.086, 4.492, 16.125], [-1.754, 6.827, 18.656], [-3.9, 4.052, 18.665], [0.022, 1.385, 18.755], [2.123, 4.112, 18.89], [-1.923, 2.842, 20.754], [-5.694, 5.534, 20.774], [-3.685, 8.05, 20.824], [0.039, 5.434, 20.815], [2.082, 4.072, 23.644], [-1.748, 6.815, 23.629], [-3.85, 4.055, 23.588], [0.058, 1.279, 23.622]]}}, {"contact_face": "(11-20)", "contact_strains_percent": [4.6, -6.5], "area_angstrom2": 63.5, "formula": "Al45Bi26P45", "electron_barrier_eV": 0.8, "hole_barrier_eV": 1.46, "interface_energy_J_per_m2": 0.99, "rough_electron_barriers_at_the_semiconductors_upper_and_lower_faces_from_the_field_in_its_middle_eV": [0.72, 0.88], "k_mesh": [4, 4, 1], "largest_force_eV_per_angstrom": 0.073, "relaxation_settled": true, "thickest_mixed_layer_angstrom": 0.0, "contact_atoms": 26, "contact_atoms_over_3.6_angstrom_from_the_semiconductors": 16, "structure_from_the_learned_potential": {"lattice_angstrom": [[-3.869, 5.472, 0.0], [-7.738, -5.472, 0.0], [1.206, 2.42, 45.248]], "species": ["Bi", "Bi", "Bi", "Bi", "Bi", "Bi", "Bi", "Bi", "P", "Al", "P", "Al", "Al", "P", "P", "Al", "Al", "Al", "P", "P", "P", "P", "P", "Al", "Al", "Al", "Al", "Al", "Al", "P", "P", "P", "Al", "P", "Al", "P", "Al", "P", "Al", "P", "Al", "P", "Al", "P", "Al", "P", "Al", "P", "Al", "P", "Al", "P", "Al", "P", "Al", "P", "Al", "P", "Al", "P", "Al", "P", "Al", "P", "Al", "P", "Al", "P", "Al", "P", "Al", "P", "Al", "P", "P", "P", "P", "Al", "Al", "Al", "Al", "Al", "Al", "P", "P", "P", "P", "P", "P", "Al", "Al", "Al", "P", "Al", "Al", "P", "P", "Al", "Bi", "Bi", "Bi", "Bi", "Bi", "Bi", "Bi", "Bi", "Bi", "Bi", "Bi", "Bi", "Bi", "Bi", "Bi", "Bi", "Bi", "Bi"], "cartesian_positions_angstrom": [[-6.231, -1.451, -19.038], [-7.953, 1.033, -18.879], [-4.059, 3.748, -18.844], [-2.348, 1.235, -18.848], [-3.79, -0.943, -16.133], [-5.868, -3.238, -15.943], [-5.017, 3.215, -15.473], [-8.683, -2.063, -15.475], [-1.831, 1.549, -13.603], [-3.841, 0.173, -13.624], [-5.862, 1.396, -13.577], [-7.798, -0.111, -13.567], [-4.032, 5.33, -13.547], [-9.751, 1.2, -13.486], [-3.851, -1.322, -11.717], [-5.785, -2.741, -11.648], [-5.834, 2.713, -11.602], [-1.888, 2.773, -11.582], [-3.886, 4.062, -11.565], [-7.685, -1.347, -11.557], [-9.652, 1.374, -9.689], [-1.928, 1.364, -9.68], [-5.799, 1.371, -9.654], [-3.868, -0.005, -9.715], [-3.858, 5.476, -9.664], [-7.719, 0.008, -9.627], [-5.794, -2.737, -7.745], [-1.934, 2.727, -7.736], [-5.793, 2.745, -7.732], [-3.863, -1.364, -7.764], [-3.857, 4.11, -7.73], [-7.736, -1.381, -7.719], [-3.869, -0.004, -5.812], [-5.797, -4.101, -5.809], [0.006, 0.004, -5.798], [-5.8, 1.369, -5.806], [-7.735, 0.001, -5.797], [-1.934, 1.363, -5.805], [-1.935, 2.736, -3.869], [-3.869, -1.368, -3.869], [-5.804, -2.736, -3.869], [-3.869, 4.104, -3.869], [-5.804, 2.736, -3.869], [-7.738, -1.368, -3.869], [-7.738, 0.0, -1.935], [-1.935, 1.368, -1.935], [-3.869, 0.0, -1.935], [-5.804, -4.104, -1.935], [0.0, 0.0, -1.935], [-5.804, 1.368, -1.935], [-5.804, 2.736, 0.0], [-7.738, -1.368, 0.0], [-9.673, -2.736, 0.0], [-3.869, -1.368, 0.0], [-5.804, -2.736, 0.0], [-3.869, 4.104, 0.0], [-3.869, 5.472, 1.935], [-5.804, 1.368, 1.935], [-7.738, 0.0, 1.935], [-1.935, 1.368, 1.935], [-3.869, 0.0, 1.935], [-9.673, 1.368, 1.935], [-5.804, -2.736, 3.869], [-3.869, 4.104, 3.869], [-5.804, 2.736, 3.869], [-7.738, -1.368, 3.869], [-1.935, 2.736, 3.869], [-3.869, -1.368, 3.869], [-3.874, -0.006, 5.805], [-5.808, -4.109, 5.808], [-3.874, 5.467, 5.802], [-5.808, 1.362, 5.81], [-7.744, -0.004, 5.803], [-1.939, 1.36, 5.805], [-3.878, 4.093, 7.737], [-7.747, -1.376, 7.74], [-3.878, -1.377, 7.745], [-1.944, 2.728, 7.731], [-5.813, -2.743, 7.737], [-5.813, 2.727, 7.74], [-3.882, 5.463, 9.66], [-7.752, -0.006, 9.664], [-3.881, -0.008, 9.671], [-1.946, 1.353, 9.666], [-9.687, 1.355, 9.673], [-5.816, 1.356, 9.683], [-3.884, 4.084, 11.593], [-7.757, -1.383, 11.599], [-3.887, -1.383, 11.611], [-1.952, 2.74, 11.583], [-5.821, -2.728, 11.592], [-5.822, 2.743, 11.604], [-1.954, 1.33, 13.472], [-3.886, 5.438, 13.517], [-7.767, -0.032, 13.528], [-9.695, 1.35, 13.496], [-5.822, 1.336, 13.511], [-3.884, -0.045, 13.551], [-1.974, 2.134, 16.018], [-5.805, -3.295, 16.052], [-5.814, 2.144, 16.053], [-3.877, 4.472, 16.126], [-7.791, -1.016, 16.139], [-3.857, -0.989, 16.186], [-6.729, -0.673, 19.68], [-1.134, -0.463, 19.722], [-5.002, -3.181, 19.716], [-2.878, 2.014, 19.672], [-2.895, -2.07, 21.704], [-6.767, -4.798, 21.688], [-8.857, -1.823, 21.636], [-4.98, 0.915, 21.665], [-2.835, 2.119, 24.334], [-6.819, -0.698, 24.328], [-4.984, -3.141, 24.401], [-1.093, -0.391, 24.407]]}, "structure_relaxed_in_r2scan": {"lattice_angstrom": [[-3.869, 5.472, 0.0], [-7.738, -5.472, 0.0], [1.098, 2.344, 45.335]], "species": ["Bi", "Bi", "Bi", "Bi", "Bi", "Bi", "Bi", "Bi", "P", "Al", "P", "Al", "Al", "P", "P", "Al", "Al", "Al", "P", "P", "P", "P", "P", "Al", "Al", "Al", "Al", "Al", "Al", "P", "P", "P", "Al", "P", "Al", "P", "Al", "P", "Al", "P", "Al", "P", "Al", "P", "Al", "P", "Al", "P", "Al", "P", "Al", "P", "Al", "P", "Al", "P", "Al", "P", "Al", "P", "Al", "P", "Al", "P", "Al", "P", "Al", "P", "Al", "P", "Al", "P", "Al", "P", "P", "P", "P", "Al", "Al", "Al", "Al", "Al", "Al", "P", "P", "P", "P", "P", "P", "Al", "Al", "Al", "P", "Al", "Al", "P", "P", "Al", "Bi", "Bi", "Bi", "Bi", "Bi", "Bi", "Bi", "Bi", "Bi", "Bi", "Bi", "Bi", "Bi", "Bi", "Bi", "Bi", "Bi", "Bi"], "cartesian_positions_angstrom": [[-5.98, -1.357, -18.924], [-7.8, 1.38, -18.785], [-3.867, 4.03, -18.694], [-2.099, 1.359, -18.674], [-3.761, -0.981, -16.112], [-5.873, -3.256, -15.965], [-4.952, 3.195, -15.46], [-8.731, -2.123, -15.479], [-1.828, 1.524, -13.601], [-3.844, 0.157, -13.617], [-5.855, 1.386, -13.585], [-7.794, -0.118, -13.592], [-4.016, 5.312, -13.566], [-9.749, 1.192, -13.51], [-3.855, -1.33, -11.711], [-5.791, -2.743, -11.667], [-5.832, 2.711, -11.619], [-1.889, 2.759, -11.592], [-3.88, 4.057, -11.571], [-7.692, -1.352, -11.579], [-9.656, 1.376, -9.705], [-1.93, 1.362, -9.681], [-5.804, 1.372, -9.668], [-3.872, -0.004, -9.724], [-3.86, 5.476, -9.68], [-7.724, 0.007, -9.651], [-5.797, -2.737, -7.756], [-1.937, 2.73, -7.74], [-5.796, 2.746, -7.742], [-3.867, -1.361, -7.769], [-3.86, 4.114, -7.738], [-7.739, -1.377, -7.732], [-3.87, -0.003, -5.817], [-5.799, -4.099, -5.812], [0.006, 0.003, -5.803], [-5.803, 1.371, -5.809], [-7.737, -0.0, -5.805], [-1.934, 1.364, -5.804], [-1.935, 2.736, -3.869], [-3.869, -1.368, -3.869], [-5.804, -2.736, -3.869], [-3.869, 4.104, -3.869], [-5.804, 2.736, -3.869], [-7.738, -1.368, -3.869], [-7.738, 0.0, -1.935], [-1.935, 1.368, -1.935], [-3.869, 0.0, -1.935], [-5.804, -4.104, -1.935], [0.0, 0.0, -1.935], [-5.804, 1.368, -1.935], [-5.804, 2.736, 0.0], [-7.738, -1.368, 0.0], [-9.673, -2.736, 0.0], [-3.869, -1.368, 0.0], [-5.804, -2.736, 0.0], [-3.869, 4.104, 0.0], [-3.869, 5.472, 1.935], [-5.804, 1.368, 1.935], [-7.738, 0.0, 1.935], [-1.935, 1.368, 1.935], [-3.869, 0.0, 1.935], [-9.673, 1.368, 1.935], [-5.804, -2.736, 3.869], [-3.869, 4.104, 3.869], [-5.804, 2.736, 3.869], [-7.738, -1.368, 3.869], [-1.935, 2.736, 3.869], [-3.869, -1.368, 3.869], [-3.87, -0.001, 5.81], [-5.807, -4.099, 5.808], [-3.869, 5.469, 5.807], [-5.806, 1.37, 5.81], [-7.742, 0.001, 5.809], [-1.934, 1.368, 5.808], [-3.868, 4.096, 7.742], [-7.746, -1.357, 7.758], [-3.871, -1.364, 7.754], [-1.932, 2.73, 7.746], [-5.81, -2.727, 7.741], [-5.806, 2.734, 7.749], [-3.862, 5.457, 9.681], [-7.754, 0.021, 9.692], [-3.868, 0.005, 9.695], [-1.923, 1.355, 9.682], [-9.692, 1.384, 9.678], [-5.808, 1.369, 9.692], [-3.848, 4.054, 11.594], [-7.763, -1.34, 11.631], [-3.871, -1.374, 11.621], [-1.911, 2.724, 11.61], [-5.83, -2.679, 11.581], [-5.81, 2.749, 11.617], [-1.903, 1.254, 13.46], [-3.829, 5.393, 13.531], [-7.793, 0.054, 13.557], [-9.728, 1.414, 13.473], [-5.808, 1.33, 13.504], [-3.873, -0.046, 13.583], [-1.743, 1.797, 16.062], [-5.983, -3.208, 16.023], [-5.829, 2.004, 16.075], [-3.64, 4.402, 16.177], [-8.025, -0.67, 16.258], [-3.832, -0.849, 16.271], [-6.704, -0.476, 19.652], [-1.002, -0.447, 19.679], [-4.852, -3.185, 19.606], [-2.892, 2.222, 19.634], [-2.92, -1.916, 21.69], [-6.735, -4.602, 21.671], [-8.721, -1.795, 21.644], [-4.828, 0.955, 21.722], [-2.808, 2.315, 24.518], [-6.824, -0.537, 24.5], [-4.833, -3.08, 24.552], [-0.861, -0.308, 24.566]]}}, {"contact_face": "(01-12)", "contact_strains_percent": [0.5, -5.1], "area_angstrom2": 105.9, "formula": "Al75Bi50P75", "electron_barrier_eV": 0.84, "hole_barrier_eV": 1.42, "interface_energy_J_per_m2": 0.93, "k_mesh": [4, 2, 1], "largest_force_eV_per_angstrom": 0.072, "relaxation_settled": true, "thickest_mixed_layer_angstrom": 0.0, "contact_atoms": 50, "contact_atoms_over_3.6_angstrom_from_the_semiconductors": 30, "structure_from_the_learned_potential": {"lattice_angstrom": [[3.869, 5.472, 0.0], [-11.608, 10.944, 0.0], [2.072, 2.978, 45.85]], "species": ["Bi", "Bi", "Bi", "Bi", "Bi", "Bi", "Bi", "Bi", "Bi", "Bi", "P", "P", "P", "P", "P", "Al", "Al", "Al", "Al", "Al", "Al", "Al", "Al", "Al", "Al", "P", "P", "P", "P", "P", "P", "P", "P", "P", "P", "Al", "Al", "Al", "Al", "Al", "Al", "Al", "Al", "Al", "Al", "P", "P", "P", "P", "P", "Al", "P", "Al", "P", "Al", "P", "Al", "P", "Al", "P", "Al", "P", "Al", "P", "Al", "P", "Al", "P", "Al", "P", "Al", "P", "Al", "P", "Al", "P", "Al", "P", "Al", "P", "Al", "P", "Al", "P", "Al", "P", "Al", "P", "Al", "P", "Al", "P", "Al", "P", "Al", "P", "Al", "P", "Al", "P", "Al", "P", "Al", "P", "Al", "P", "Al", "P", "Al", "P", "Al", "P", "Al", "P", "Al", "P", "Al", "P", "Al", "P", "P", "P", "P", "P", "P", "Al", "Al", "Al", "Al", "Al", "Al", "Al", "Al", "Al", "Al", "P", "P", "P", "P", "P", "P", "P", "P", "P", "P", "Al", "Al", "Al", "Al", "Al", "Al", "Al", "Al", "Al", "Al", "P", "P", "P", "P", "P", "Bi", "Bi", "Bi", "Bi", "Bi", "Bi", "Bi", "Bi", "Bi", "Bi", "Bi", "Bi", "Bi", "Bi", "Bi", "Bi", "Bi", "Bi", "Bi", "Bi", "Bi", "Bi", "Bi", "Bi", "Bi", "Bi", "Bi", "Bi", "Bi", "Bi", "Bi", "Bi", "Bi", "Bi", "Bi", "Bi", "Bi", "Bi", "Bi", "Bi"], "cartesian_positions_angstrom": [[-3.795, 4.798, -16.261], [-4.155, 9.81, -16.138], [-9.27, 8.02, -15.893], [1.744, 1.916, -16.226], [1.226, 6.513, -16.557], [-11.538, 10.15, -16.189], [-1.678, 7.737, -16.063], [-7.074, 10.952, -16.386], [-0.467, 4.063, -15.905], [-5.869, 7.193, -16.197], [1.896, 6.863, -13.608], [-1.877, 6.854, -13.511], [-9.688, 12.334, -13.529], [-5.829, 6.75, -13.5], [-5.719, 12.389, -13.449], [0.033, 5.44, -13.445], [-0.052, 0.071, -13.496], [-3.827, 5.498, -13.546], [-3.889, 10.87, -13.506], [-7.703, 11.118, -13.47], [-1.948, 2.684, -11.642], [-9.66, 13.715, -11.598], [-1.895, 8.246, -11.606], [-5.815, 8.196, -11.625], [-5.776, 13.774, -11.552], [-7.733, 15.069, -11.606], [-0.017, 4.056, -11.559], [-3.829, 4.116, -11.622], [-7.697, 9.628, -11.639], [-3.879, 9.532, -11.586], [1.926, 6.83, -9.669], [-9.659, 12.313, -9.683], [-5.778, 12.343, -9.667], [-1.916, 6.849, -9.687], [-5.809, 6.828, -9.691], [0.001, 5.457, -9.648], [-7.739, 16.431, -9.662], [-3.851, 5.485, -9.683], [-7.712, 10.978, -9.666], [-3.871, 10.937, -9.665], [-1.939, 2.732, -7.739], [-9.666, 13.68, -7.736], [-1.927, 8.211, -7.743], [-5.79, 13.698, -7.723], [-5.799, 8.201, -7.744], [0.001, 4.09, -7.723], [-7.732, 15.049, -7.739], [-7.721, 9.586, -7.749], [-3.866, 4.112, -7.75], [-3.868, 9.571, -7.738], [-7.73, 10.947, -5.802], [-5.796, 12.314, -5.805], [-3.866, 5.474, -5.805], [-1.931, 6.843, -5.809], [-3.866, 10.943, -5.801], [-5.802, 6.839, -5.809], [-11.608, 10.945, -5.801], [-9.668, 12.306, -5.807], [0.001, 5.471, -5.798], [1.934, 6.838, -5.804], [-5.804, 13.68, -3.869], [-7.738, 9.576, -3.869], [-1.935, 8.208, -3.869], [-3.869, 4.104, -3.869], [-5.804, 8.208, -3.869], [-3.869, 9.576, -3.869], [-9.673, 13.68, -3.869], [-7.738, 15.048, -3.869], [-1.935, 2.736, -3.869], [0.0, 4.104, -3.869], [-7.738, 10.944, -1.935], [-5.804, 12.312, -1.935], [-3.869, 5.472, -1.935], [-1.935, 6.84, -1.935], [-3.869, 10.944, -1.935], [-5.804, 6.84, -1.935], [-11.608, 10.944, -1.935], [-9.673, 12.312, -1.935], [0.0, 5.472, -1.935], [1.935, 6.84, -1.935], [-5.804, 13.68, 0.0], [-7.738, 9.576, 0.0], [-1.935, 8.208, 0.0], [-3.869, 4.104, 0.0], [-5.804, 8.208, 0.0], [-3.869, 9.576, 0.0], [-9.673, 13.68, 0.0], [-7.738, 15.048, 0.0], [-1.935, 2.736, 0.0], [0.0, 4.104, 0.0], [-7.738, 10.944, 1.935], [-5.804, 12.312, 1.935], [-3.869, 5.472, 1.935], [-1.935, 6.84, 1.935], [-3.869, 10.944, 1.935], [-5.804, 6.84, 1.935], [-11.608, 10.944, 1.935], [-9.673, 12.312, 1.935], [0.0, 5.472, 1.935], [1.935, 6.84, 1.935], [-5.804, 13.68, 3.869], [-7.738, 9.576, 3.869], [-1.935, 8.208, 3.869], [-3.869, 4.104, 3.869], [-5.804, 8.208, 3.869], [-3.869, 9.576, 3.869], [-9.673, 13.68, 3.869], [-7.738, 15.048, 3.869], [-1.935, 2.736, 3.869], [0.0, 4.104, 3.869], [-7.746, 10.94, 5.803], [-5.811, 12.308, 5.806], [-3.868, 5.472, 5.804], [-1.932, 6.838, 5.805], [-3.876, 10.943, 5.802], [-5.805, 6.831, 5.802], [-11.613, 10.941, 5.809], [-9.679, 12.31, 5.81], [-0.005, 5.464, 5.807], [1.926, 6.835, 5.812], [-3.867, 4.104, 7.747], [-3.877, 9.571, 7.735], [-7.748, 15.047, 7.75], [-7.751, 9.556, 7.725], [-0.013, 4.089, 7.742], [-5.81, 8.2, 7.733], [-5.82, 13.666, 7.75], [-1.938, 8.216, 7.728], [-9.68, 13.672, 7.75], [-1.945, 2.72, 7.753], [-3.868, 5.497, 9.66], [-3.888, 10.944, 9.665], [-7.742, 16.406, 9.692], [-7.759, 10.919, 9.658], [-0.03, 5.451, 9.674], [-5.815, 6.836, 9.675], [-1.931, 6.862, 9.67], [-5.83, 12.288, 9.678], [-9.682, 12.307, 9.69], [1.907, 6.812, 9.698], [-3.863, 4.131, 11.62], [-3.897, 9.576, 11.601], [-7.729, 15.028, 11.628], [-7.785, 9.531, 11.573], [-0.044, 4.041, 11.589], [-5.83, 8.231, 11.599], [-5.833, 13.606, 11.663], [-1.945, 8.266, 11.582], [-9.672, 13.686, 11.63], [-1.979, 2.711, 11.633], [-3.861, 5.712, 13.37], [-3.95, 11.007, 13.479], [0.026, 0.033, 13.512], [-0.108, 5.394, 13.499], [-7.733, 10.926, 13.462], [-5.858, 12.346, 13.646], [-5.865, 6.866, 13.531], [-1.883, 6.953, 13.519], [-9.649, 12.336, 13.561], [1.86, 6.708, 13.507], [-8.286, 9.447, 15.842], [-0.355, 4.325, 16.119], [-6.63, 11.837, 16.693], [-6.065, 7.341, 16.285], [-1.556, 8.069, 16.164], [-11.529, 10.307, 16.275], [-2.039, 1.728, 16.161], [-3.255, 5.51, 16.38], [-9.419, 13.243, 16.208], [-3.85, 10.156, 16.182], [-1.347, 8.287, 19.437], [-5.946, 7.331, 19.585], [-6.689, 11.671, 19.778], [-11.383, 10.535, 19.685], [-0.555, 3.944, 19.704], [-4.269, 9.794, 19.789], [-8.906, 8.726, 19.855], [-9.737, 13.026, 19.604], [1.076, 6.469, 19.686], [-3.59, 5.348, 19.482], [-3.256, 5.613, 22.943], [-4.056, 9.97, 22.955], [-8.701, 8.864, 22.948], [-9.474, 13.248, 22.936], [1.358, 6.686, 22.902], [-6.251, 7.038, 22.95], [-7.043, 11.391, 23.169], [-11.674, 10.31, 22.923], [-0.842, 3.751, 22.778], [-1.6, 8.143, 22.877], [-1.338, 8.343, 25.983], [-6.001, 7.226, 26.084], [-6.831, 11.489, 26.263], [-11.408, 10.561, 26.17], [-0.516, 4.04, 26.18], [-4.345, 9.722, 26.238], [-9.077, 8.561, 26.33], [1.853, 2.126, 26.096], [1.124, 6.546, 26.129], [-3.554, 5.382, 26.041]]}, "structure_relaxed_in_r2scan": {"lattice_angstrom": [[3.869, 5.472, 0.0], [-11.608, 10.944, 0.0], [2.172, 2.933, 46.033]], "species": ["Bi", "Bi", "Bi", "Bi", "Bi", "Bi", "Bi", "Bi", "Bi", "Bi", "P", "P", "P", "P", "P", "Al", "Al", "Al", "Al", "Al", "Al", "Al", "Al", "Al", "Al", "P", "P", "P", "P", "P", "P", "P", "P", "P", "P", "Al", "Al", "Al", "Al", "Al", "Al", "Al", "Al", "Al", "Al", "P", "P", "P", "P", "P", "Al", "P", "Al", "P", "Al", "P", "Al", "P", "Al", "P", "Al", "P", "Al", "P", "Al", "P", "Al", "P", "Al", "P", "Al", "P", "Al", "P", "Al", "P", "Al", "P", "Al", "P", "Al", "P", "Al", "P", "Al", "P", "Al", "P", "Al", "P", "Al", "P", "Al", "P", "Al", "P", "Al", "P", "Al", "P", "Al", "P", "Al", "P", "Al", "P", "Al", "P", "Al", "P", "Al", "P", "Al", "P", "Al", "P", "Al", "P", "Al", "P", "P", "P", "P", "P", "P", "Al", "Al", "Al", "Al", "Al", "Al", "Al", "Al", "Al", "Al", "P", "P", "P", "P", "P", "P", "P", "P", "P", "P", "Al", "Al", "Al", "Al", "Al", "Al", "Al", "Al", "Al", "Al", "P", "P", "P", "P", "P", "Bi", "Bi", "Bi", "Bi", "Bi", "Bi", "Bi", "Bi", "Bi", "Bi", "Bi", "Bi", "Bi", "Bi", "Bi", "Bi", "Bi", "Bi", "Bi", "Bi", "Bi", "Bi", "Bi", "Bi", "Bi", "Bi", "Bi", "Bi", "Bi", "Bi", "Bi", "Bi", "Bi", "Bi", "Bi", "Bi", "Bi", "Bi", "Bi", "Bi"], "cartesian_positions_angstrom": [[-3.862, 4.82, -16.295], [-4.149, 9.903, -16.163], [-9.418, 7.893, -15.975], [1.868, 2.112, -16.093], [1.303, 6.801, -16.392], [-11.604, 10.013, -16.165], [-1.73, 7.637, -16.077], [-7.177, 10.654, -16.327], [-0.369, 4.17, -16.101], [-5.888, 7.146, -16.13], [1.859, 6.748, -13.55], [-1.902, 6.827, -13.507], [-9.691, 12.3, -13.501], [-5.832, 6.73, -13.49], [-5.713, 12.415, -13.44], [-0.035, 5.363, -13.494], [-0.045, 0.006, -13.518], [-3.838, 5.474, -13.563], [-3.914, 10.876, -13.518], [-7.673, 11.11, -13.526], [-1.974, 2.654, -11.644], [-9.673, 13.694, -11.597], [-1.912, 8.237, -11.622], [-5.827, 8.213, -11.638], [-5.761, 13.778, -11.552], [-7.741, 15.047, -11.596], [-0.047, 4.018, -11.575], [-3.843, 4.097, -11.634], [-7.696, 9.648, -11.651], [-3.886, 9.534, -11.592], [1.907, 6.811, -9.673], [-9.671, 12.309, -9.675], [-5.778, 12.342, -9.667], [-1.928, 6.844, -9.698], [-5.811, 6.83, -9.707], [-0.022, 5.438, -9.676], [-7.749, 16.424, -9.673], [-3.862, 5.476, -9.707], [-7.715, 10.981, -9.684], [-3.874, 10.937, -9.68], [-1.952, 2.723, -7.748], [-9.674, 13.679, -7.739], [-1.934, 8.206, -7.754], [-5.793, 13.697, -7.729], [-5.805, 8.2, -7.759], [-0.013, 4.088, -7.733], [-7.738, 15.05, -7.74], [-7.724, 9.591, -7.757], [-3.873, 4.113, -7.76], [-3.871, 9.572, -7.745], [-7.733, 10.945, -5.808], [-5.798, 12.316, -5.805], [-3.87, 5.47, -5.812], [-1.936, 6.843, -5.812], [-3.868, 10.94, -5.807], [-5.805, 6.84, -5.814], [-11.611, 10.945, -5.804], [-9.671, 12.31, -5.805], [-0.007, 5.467, -5.806], [1.927, 6.838, -5.805], [-5.804, 13.68, -3.869], [-7.738, 9.576, -3.869], [-1.935, 8.208, -3.869], [-3.869, 4.104, -3.869], [-5.804, 8.208, -3.869], [-3.869, 9.576, -3.869], [-9.673, 13.68, -3.869], [-7.738, 15.048, -3.869], [-1.935, 2.736, -3.869], [0.0, 4.104, -3.869], [-7.738, 10.944, -1.935], [-5.804, 12.312, -1.935], [-3.869, 5.472, -1.935], [-1.935, 6.84, -1.935], [-3.869, 10.944, -1.935], [-5.804, 6.84, -1.935], [-11.608, 10.944, -1.935], [-9.673, 12.312, -1.935], [0.0, 5.472, -1.935], [1.935, 6.84, -1.935], [-5.804, 13.68, 0.0], [-7.738, 9.576, 0.0], [-1.935, 8.208, 0.0], [-3.869, 4.104, 0.0], [-5.804, 8.208, 0.0], [-3.869, 9.576, 0.0], [-9.673, 13.68, 0.0], [-7.738, 15.048, 0.0], [-1.935, 2.736, 0.0], [0.0, 4.104, 0.0], [-7.738, 10.944, 1.935], [-5.804, 12.312, 1.935], [-3.869, 5.472, 1.935], [-1.935, 6.84, 1.935], [-3.869, 10.944, 1.935], [-5.804, 6.84, 1.935], [-11.608, 10.944, 1.935], [-9.673, 12.312, 1.935], [0.0, 5.472, 1.935], [1.935, 6.84, 1.935], [-5.804, 13.68, 3.869], [-7.738, 9.576, 3.869], [-1.935, 8.208, 3.869], [-3.869, 4.104, 3.869], [-5.804, 8.208, 3.869], [-3.869, 9.576, 3.869], [-9.673, 13.68, 3.869], [-7.738, 15.048, 3.869], [-1.935, 2.736, 3.869], [0.0, 4.104, 3.869], [-7.747, 10.937, 5.81], [-5.813, 12.309, 5.808], [-3.868, 5.473, 5.808], [-1.931, 6.841, 5.804], [-3.876, 10.943, 5.806], [-5.806, 6.837, 5.804], [-11.61, 10.94, 5.812], [-9.677, 12.314, 5.814], [-0.0, 5.466, 5.808], [1.932, 6.838, 5.81], [-3.859, 4.115, 7.754], [-3.875, 9.573, 7.739], [-7.745, 15.049, 7.754], [-7.755, 9.56, 7.74], [-0.006, 4.097, 7.745], [-5.812, 8.204, 7.74], [-5.822, 13.663, 7.757], [-1.929, 8.221, 7.73], [-9.677, 13.674, 7.759], [-1.939, 2.725, 7.755], [-3.854, 5.507, 9.679], [-3.888, 10.946, 9.671], [-7.737, 16.41, 9.7], [-7.764, 10.907, 9.688], [-0.009, 5.463, 9.68], [-5.81, 6.833, 9.674], [-1.916, 6.868, 9.67], [-5.835, 12.281, 9.687], [-9.675, 12.309, 9.704], [1.924, 6.826, 9.7], [-3.836, 4.168, 11.64], [-3.883, 9.572, 11.598], [-7.717, 15.027, 11.62], [-7.79, 9.493, 11.59], [-0.023, 4.061, 11.592], [-5.816, 8.22, 11.595], [-5.843, 13.588, 11.672], [-1.904, 8.3, 11.561], [-9.659, 13.702, 11.631], [-1.963, 2.739, 11.626], [-3.812, 5.641, 13.497], [-3.948, 10.97, 13.499], [0.018, 0.0, 13.528], [-0.05, 5.416, 13.509], [-7.758, 10.826, 13.527], [-5.893, 12.253, 13.612], [-5.834, 6.814, 13.49], [-1.855, 6.95, 13.461], [-9.642, 12.28, 13.51], [1.901, 6.736, 13.472], [-8.134, 9.598, 16.091], [-0.266, 4.422, 16.153], [-6.498, 12.164, 16.55], [-5.866, 7.579, 16.082], [-1.672, 7.896, 16.026], [-11.607, 10.253, 16.245], [-2.019, 1.655, 16.128], [-3.289, 5.179, 16.305], [-9.495, 13.07, 16.104], [-3.861, 10.018, 16.152], [-1.372, 8.181, 19.639], [-5.958, 7.239, 19.632], [-6.661, 11.734, 19.765], [-11.379, 10.486, 19.819], [-0.558, 3.926, 19.85], [-4.287, 9.856, 19.619], [-8.838, 8.862, 19.952], [-9.734, 13.048, 19.862], [1.115, 6.516, 19.805], [-3.604, 5.327, 19.555], [-3.26, 5.618, 22.931], [-4.038, 10.009, 22.884], [-8.694, 8.892, 23.101], [-9.45, 13.286, 23.089], [1.372, 6.721, 23.031], [-6.178, 7.161, 22.946], [-6.976, 11.504, 23.237], [-11.599, 10.433, 23.028], [-0.774, 3.856, 22.966], [-1.545, 8.225, 22.907], [-1.288, 8.347, 26.123], [-5.962, 7.236, 26.126], [-6.798, 11.494, 26.355], [-11.376, 10.514, 26.294], [-0.475, 4.085, 26.377], [-4.287, 9.803, 26.067], [-9.01, 8.628, 26.425], [1.887, 2.18, 26.309], [1.202, 6.679, 26.283], [-3.494, 5.475, 26.063]]}}], "run_times": ["structure search with the learned potential PET-MAD, 4 runs (116 to 200 atoms): 387 to 683 s each on 16 vCPUs (AMD EPYC, Intel Xeon).", "r²SCAN relaxation in our DFT code, 4 runs (116 to 200 atoms): 201 to 1,440 s each on 16 vCPUs (Intel Xeon).", "r²SCAN single point in our DFT code (138 atoms): 283 s on 16 vCPUs (Intel Xeon).", "r²SCAN single point in our DFT code, 3 runs (116 to 200 atoms): 101 to 239 s each on 16 vCPUs (AMD EPYC, Intel Xeon)."]}